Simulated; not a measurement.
{"material": "amorphous SiO₂/largely crystalline HfO₂ with an oxide layer of 75% Ca and 25% Zr", "family": "dipole layers between amorphous silica and largely crystalline hafnia", "design": {"dopant": "Ca", "codopant": "Zr", "share": 25}, "added_cations_1e14_per_cm2": {"Ca": 5.44, "Zr": 1.81}, "method": "Learned potentials made this structure. NEP89 quenched the two films, and PET-MAD relaxed them, and then, with every mass set to 25 u, melted the middle of the stack at 5000 K, held it at 3200 K for 4.5 ps, cooled it to 1400 K in 9 ps and then to 100 K, and relaxed it. r²SCAN at 500 eV (PAW, Γ point, dipole correction) then relaxed it for up to 12 steps, towards 0.12 eV/Å. Atoms tagged 0 stayed where the potentials put them, and those tagged 2 moved as one body. The undoped stacks' and crystalline oxides' values were calculated beforehand in the DFT code, with the same PAW files. A threshold shift is the vacuum step of a blank, which is the same stack with a layer of HfO₂, less this stack's.", "check_against_measurements": "This method missed its check: for six elements, differences between mean shifts were 0.32 V off, where 0.25 was allowed and predicting no change gives 0.44. That supports a large change's direction, and not its size. The other quantities are unchecked. No measured shift was compared for Ca. No measured shift was compared for Zr.", "limits": "There is no silicon channel, gate metal or fixed charge, and the layer was put at the interface by hand. The potentials have no explicit long-range electrostatics. PET-MAD's energies favour large dipoles more than r²SCAN's do, so it probably exaggerates differences between layers. The slab's free faces can set its gap. The melt's height is fixed by an assumed volume for each oxide, which the added thickness mostly repeats.", "note": "This is one small glass. Its step scatters from glass to glass by 0.6 to 1.2 V, depending on the layer, so only the mean of many is a prediction. A state's shares are as the DFT code divides it among the atoms, and another division would give other shares.", "zero_of_the_shifts": "The blank only adds HfO₂ to HfO₂, which should shift nothing, yet its vacuum step lies 0.26 ± 0.05 V from that of the stack with no layer, for an unknown cause. So the zero of these shifts is unsure by about that much, and those from the blank were mostly more negative than the measured ones.", "threshold_shift_of_all_cells_V": {"mean": -0.646, "standard_error": 0.07, "cells": 127, "mean_from_the_stack_with_no_layer": -0.382}, "r2SCAN": {"vacuum_step_hafnia_less_silica_eV": -1.006, "slab_gap_eV": 4.049, "highest_filled_state_shares": {"O": 0.94, "Si": 0.0, "Hf": 0.04, "Ca": 0.02, "Zr": 0.0}, "lowest_empty_state_shares": {"O": 0.47, "Si": 0.05, "Hf": 0.4, "Ca": 0.06, "Zr": 0.02}, "threshold_shift_V": -0.697, "largest_force_left_eV_per_angstrom": 0.09, "dopants": {"Ca": {"effective_coordination_number": 4.66, "oxygen_bond_angstrom": 2.336, "share_of_its_oxygens_on_Si": 0.3, "share_of_its_oxygens_on_Hf": 0.83}, "Zr": {"effective_coordination_number": 4.45, "oxygen_bond_angstrom": 2.05, "share_of_its_oxygens_on_Si": 0.6, "share_of_its_oxygens_on_Hf": 0.4}}, "Si_O_Si_bridges": 41, "oxygens_on_one_Si": 14, "O_O_bonds": 0}, "structure_from_the_learned_potentials": {"cell_angstrom": [10.5, 10.5, 29.0], "elements": "O O O O O Si Si Si Si O Si Si O O O O O O O O Si Si O O Si Si O O O O Si O O Si Si O O Si O O Si Si Si Si O Si O O O O O O Si Si O O O Si O O O O O Si O O O O O Si O O Hf O Hf Hf Hf Hf O O O O O O O O O O O Hf O O O O O O O O O O O O O O Hf Hf Hf O O O O O Hf Hf Hf O O O O O Hf Hf Hf Hf Hf Hf O Hf O Hf Hf O O O O O Hf Hf O O Hf O O O O Ca Zr Ca O Ca Ca Ca Zr O O O Ca O O O O O", "tags": "011010011110010011100101011000111100001111111011100001110000000000111001221111211121211221222121121212211212212121211212122122221122111121222112111111111111111111", "positions_angstrom": [[1.5, 6.109, 8.69], [8.207, 1.593, 12.243], [10.24, 7.72, 12.823], [9.453, 1.032, 5.363], [10.026, 5.246, 13.751], [4.208, 8.184, 6.368], [9.647, 2.476, 6.158], [9.164, 6.65, 13.457], [6.576, 10.189, 14.769], [3.878, 9.316, 10.693], [8.15, 4.698, 9.507], [3.072, 6.487, 8.556], [7.533, 4.379, 8.059], [9.993, 3.516, 16.204], [8.498, 3.562, 5.744], [2.8, 2.696, 7.682], [2.155, 1.262, 9.951], [0.171, 2.059, 11.367], [5.844, 7.599, 11.342], [9.347, 2.106, 7.721], [7.524, 4.675, 6.473], [9.12, 2.027, 10.969], [7.769, 8.031, 7.802], [2.355, 1.138, 12.575], [6.704, 9.218, 7.831], [0.046, 6.682, 9.004], [8.003, 6.308, 12.387], [3.265, 4.152, 5.598], [8.193, 6.123, 6.088], [9.105, 8.671, 5.562], [1.359, 0.934, 11.334], [1.542, 1.536, 17.707], [8.978, 0.786, 9.885], [2.687, 2.333, 13.661], [9.963, 10.041, 5.874], [0.976, 9.902, 5.355], [5.645, 8.907, 6.646], [2.952, 1.328, 8.547], [5.862, 0.603, 10.947], [0.697, 9.945, 11.48], [6.588, 6.176, 11.628], [4.224, 7.806, 11.175], [10.228, 8.632, 11.45], [1.006, 4.646, 13.406], [9.524, 5.525, 9.431], [2.338, 2.895, 6.125], [8.675, 9.014, 11.29], [3.668, 6.646, 10.1], [6.962, 5.516, 10.203], [3.351, 7.867, 7.721], [0.69, 3.065, 5.993], [9.98, 10.101, 7.496], [4.397, 5.188, 6.236], [4.979, 10.251, 9.931], [5.914, 9.14, 9.221], [5.539, 5.2, 12.381], [5.934, 4.643, 6.033], [2.359, 10.478, 5.97], [3.961, 5.355, 7.804], [3.424, 9.337, 5.548], [2.252, 0.192, 7.602], [2.692, 1.472, 5.375], [4.458, 0.77, 8.81], [8.807, 7.499, 6.695], [10.143, 7.243, 7.558], [4.354, 6.725, 5.621], [0.195, 7.778, 10.165], [8.499, 3.377, 10.373], [3.799, 3.366, 13.006], [9.003, 0.622, 8.278], [7.481, 0.161, 7.848], [3.52, 7.336, 12.528], [3.992, 5.003, 23.216], [5.142, 3.252, 23.641], [8.344, 8.652, 19.539], [5.691, 6.859, 18.144], [0.322, 6.654, 18.459], [9.116, 8.686, 16.401], [10.392, 3.262, 23.645], [6.812, 1.706, 17.804], [2.06, 7.871, 17.729], [4.233, 3.578, 18.978], [2.7, 3.26, 23.592], [9.666, 1.988, 18.545], [5.463, 5.004, 21.827], [9.384, 10.361, 20.055], [9.305, 6.8, 19.862], [5.462, 8.505, 21.825], [10.389, 10.261, 23.64], [0.152, 0.08, 18.4], [7.947, 10.26, 23.591], [7.989, 8.509, 21.633], [5.463, 1.507, 21.822], [8.407, 10.294, 17.714], [2.698, 10.257, 23.588], [6.734, 10.212, 19.871], [1.498, 3.385, 19.909], [2.742, 1.512, 21.633], [6.24, 9.52, 13.334], [2.74, 8.511, 21.628], [0.199, 9.98, 16.4], [5.14, 10.256, 23.638], [5.137, 6.754, 23.64], [6.552, 1.3, 14.68], [3.404, 5.321, 12.468], [1.328, 10.262, 22.115], [5.944, 10.269, 17.795], [7.991, 5.008, 21.635], [10.388, 6.758, 23.641], [7.37, 8.082, 17.706], [7.946, 6.762, 23.591], [4.725, 5.827, 16.793], [6.581, 3.256, 22.115], [7.982, 1.408, 19.468], [1.331, 3.262, 22.117], [8.464, 6.997, 14.862], [6.771, 6.724, 19.971], [7.992, 1.511, 21.634], [4.748, 8.69, 18.458], [7.95, 3.259, 23.592], [2.974, 4.888, 19.533], [3.99, 8.505, 23.213], [9.24, 8.509, 23.219], [8.08, 5.148, 19.576], [6.577, 6.756, 22.116], [9.244, 5.008, 23.219], [2.696, 6.761, 23.584], [3.996, 1.506, 23.216], [1.632, 6.753, 20.042], [0.597, 3.297, 17.914], [6.579, 10.257, 22.115], [0.212, 8.511, 21.829], [4.136, 6.535, 19.495], [7.26, 3.292, 19.989], [10.119, 6.76, 16.57], [1.779, 5.05, 17.819], [9.244, 1.511, 23.22], [2.967, 8.307, 19.414], [0.214, 1.514, 21.829], [2.741, 5.006, 21.631], [1.326, 6.76, 22.112], [9.699, 4.815, 18.394], [1.767, 10.061, 19.691], [0.212, 5.01, 21.827], [1.22, 3.105, 13.848], [5.58, 3.545, 17.16], [7.341, 10.285, 11.941], [2.733, 0.176, 16.289], [5.624, 9.601, 15.919], [8.469, 1.663, 16.015], [3.154, 1.613, 19.416], [6.205, 3.139, 13.511], [8.712, 5.079, 16.195], [1.544, 4.867, 11.874], [7.203, 5.267, 17.732], [3.27, 1.773, 15.006], [2.711, 6.355, 16.171], [8.179, 9.868, 15.022], [2.255, 5.463, 14.158], [4.285, 0.72, 17.786], [10.057, 8.552, 18.386], [7.36, 3.921, 15.336]]}, "structure_after_r2SCAN": {"cell_angstrom": [10.5, 10.5, 29.0], "elements": "O O O O O Si Si Si Si O Si Si O O O O O O O O Si Si O O Si Si O O O O Si O O Si Si O O Si O O Si Si Si Si O Si O O O O O O Si Si O O O Si O O O O O Si O O O O O Si O O Hf O Hf Hf Hf Hf O O O O O O O O O O O Hf O O O O O O O O O O O O O O Hf Hf Hf O O O O O Hf Hf Hf O O O O O Hf Hf Hf Hf Hf Hf O Hf O Hf Hf O O O O O Hf Hf O O Hf O O O O Ca Zr Ca O Ca Ca Ca Zr O O O Ca O O O O O", "tags": "011010011110010011100101011000111100001111111011100001110000000000111001221111211121211221222121121212211212212121211212122122221122111121222112111111111111111111", "positions_angstrom": [[1.5, 6.109, 8.69], [8.176, 1.728, 12.208], [10.331, 7.681, 12.859], [9.453, 1.032, 5.363], [10.127, 5.178, 13.762], [4.208, 8.184, 6.368], [9.647, 2.476, 6.158], [9.275, 6.609, 13.522], [6.655, 9.839, 14.851], [3.908, 9.267, 10.701], [8.198, 4.663, 9.503], [3.072, 6.487, 8.556], [7.533, 4.379, 8.059], [10.065, 3.281, 16.445], [8.498, 3.562, 5.744], [2.8, 2.696, 7.682], [2.158, 1.271, 9.951], [0.195, 1.992, 11.461], [5.892, 7.501, 11.283], [9.347, 2.106, 7.721], [7.524, 4.675, 6.473], [9.167, 1.989, 10.958], [7.769, 8.031, 7.802], [2.484, 1.229, 12.548], [6.704, 9.218, 7.831], [0.048, 6.724, 9.022], [8.082, 6.327, 12.466], [3.265, 4.152, 5.598], [8.193, 6.123, 6.088], [9.105, 8.671, 5.562], [1.431, 0.933, 11.373], [1.684, 1.264, 17.895], [9.072, 0.756, 9.872], [2.786, 2.26, 13.789], [9.963, 10.041, 5.874], [0.976, 9.902, 5.355], [5.645, 8.907, 6.646], [2.952, 1.328, 8.547], [5.825, 0.528, 11.072], [0.859, 9.909, 11.557], [6.67, 6.136, 11.703], [4.276, 7.75, 11.152], [10.267, 8.692, 11.544], [1.128, 4.598, 13.511], [9.517, 5.57, 9.431], [2.338, 2.895, 6.125], [8.769, 9.277, 11.604], [3.687, 6.654, 10.064], [7.019, 5.365, 10.329], [3.351, 7.867, 7.721], [0.69, 3.065, 5.993], [9.98, 10.101, 7.496], [4.397, 5.188, 6.236], [4.988, 10.243, 9.958], [5.927, 9.157, 9.222], [5.665, 5.178, 12.548], [5.934, 4.643, 6.033], [2.359, 10.478, 5.97], [3.961, 5.355, 7.804], [3.424, 9.337, 5.548], [2.252, 0.192, 7.602], [2.692, 1.472, 5.375], [4.458, 0.77, 8.81], [8.807, 7.499, 6.695], [10.143, 7.243, 7.558], [4.354, 6.725, 5.621], [0.071, 7.847, 10.181], [8.668, 3.33, 10.253], [3.957, 3.333, 13.316], [9.003, 0.622, 8.278], [7.481, 0.161, 7.848], [3.621, 7.286, 12.538], [4.156, 4.718, 23.432], [5.306, 2.967, 23.857], [8.494, 8.397, 19.762], [5.833, 6.615, 18.39], [0.448, 6.377, 18.69], [9.263, 8.434, 16.618], [10.556, 2.977, 23.861], [6.986, 1.431, 17.926], [2.179, 7.596, 17.958], [4.388, 3.323, 19.215], [2.864, 2.975, 23.808], [9.852, 1.728, 18.824], [5.627, 4.719, 22.043], [9.544, 10.074, 20.294], [9.438, 6.543, 20.079], [5.626, 8.22, 22.04], [10.553, 9.976, 23.856], [0.3, -0.194, 18.606], [8.111, 9.974, 23.806], [8.153, 8.224, 21.849], [5.627, 1.222, 22.038], [8.63, 10.074, 17.981], [2.861, 9.972, 23.803], [6.875, 9.952, 20.054], [1.668, 3.111, 20.108], [2.905, 1.227, 21.848], [6.455, 9.002, 13.491], [2.904, 8.226, 21.844], [0.342, 9.697, 16.586], [5.303, 9.971, 23.853], [5.301, 6.469, 23.856], [6.755, 0.864, 14.214], [3.555, 5.294, 12.71], [1.492, 9.977, 22.33], [6.076, 10.018, 17.977], [8.155, 4.723, 21.851], [10.552, 6.473, 23.857], [7.45, 7.912, 17.904], [8.11, 6.477, 23.806], [4.882, 5.572, 17.035], [6.745, 2.971, 22.331], [8.144, 1.127, 19.671], [1.495, 2.977, 22.332], [8.657, 6.899, 14.982], [6.919, 6.435, 20.174], [8.156, 1.226, 21.85], [4.861, 8.424, 18.613], [8.113, 2.974, 23.808], [3.122, 4.631, 19.759], [4.154, 8.22, 23.429], [9.404, 8.224, 23.434], [8.24, 4.864, 19.797], [6.741, 6.471, 22.332], [9.407, 4.723, 23.435], [2.86, 6.476, 23.799], [4.159, 1.22, 23.432], [1.777, 6.471, 20.252], [0.748, 3.028, 18.148], [6.742, 9.972, 22.331], [0.376, 8.226, 22.044], [4.286, 6.286, 19.733], [7.399, 3.008, 20.169], [10.169, 6.446, 16.81], [1.933, 4.785, 18.03], [9.408, 1.226, 23.435], [3.102, 8.043, 19.629], [0.377, 1.23, 22.044], [2.905, 4.721, 21.846], [1.49, 6.475, 22.328], [9.892, 4.512, 18.716], [1.912, 9.784, 19.912], [0.376, 4.725, 22.042], [1.342, 3.075, 14.007], [5.743, 3.316, 17.437], [7.259, 10.365, 12.259], [2.909, -0.053, 16.451], [5.598, 9.608, 16.025], [8.584, 1.423, 16.167], [3.277, 1.358, 19.642], [6.384, 3.047, 13.543], [8.816, 4.829, 16.351], [1.76, 4.781, 12.014], [7.401, 5.034, 17.913], [3.265, 1.533, 15.098], [2.862, 6.102, 16.422], [8.184, 9.668, 15.404], [2.316, 5.463, 14.328], [4.426, 0.467, 18.043], [10.188, 8.272, 18.582], [7.467, 3.619, 15.489]]}, "run_times": ["melt and quench of 2 cells with the learned potential PET-MAD, 64 runs (162 atoms): 1,955 to 5,903 s each on 4 vCPUs (AMD EPYC, Intel Xeon).", "r²SCAN relaxation, 127 runs (162 atoms): 81 to 926 s each on 16 vCPUs (AMD EPYC, Intel Xeon).", "HSE06 single point, 4 runs (162 atoms): 489 to 983 s each on 16 vCPUs (AMD EPYC, Intel Xeon)."]}